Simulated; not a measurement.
{"what": "The passage of one Pt atom through monolayer 1H-MoSe₂ with a vacancy of one Mo and all its six Se neighbours.", "series": ["Metals through monolayer 1H-MoSe₂ with a vacancy of one Mo and all its six Se neighbours (the metal changes)", "Pt through openings in monolayer 1H-MoSe₂ (the opening changes)"], "method": "Plane-wave PAW DFT in our DFT code, with a smooth cutoff about 570 eV, Gaussian smearing of 0.01 eV, a dipole correction and a search for lower electronic states at each minimum and top. Structures, and every value that names no other method, are from r²SCAN+rVV10 on Γ alone, at its own lattice constant. The values of HSE06+rVV10, rev-vdW-DF2, RPBE are single points at those structures, and not their own minima or saddles. HSE06's rVV10 has our DFT code's own fitted damping. RPBE has no dispersion. Each value under energies includes the change that r²SCAN+rVV10 gave on a Γ-centred 3×3 k-mesh. The periodic cell is neutral, with one guest, and the sheet free-standing, with no substrate, metal film or field. Energies are static, with no zero-point or thermal terms, and with collinear spin and no spin–orbit coupling.", "search": "The learned potential PET-MAD-S 1.6 proposed the structures: it dropped the atom on up to ten spots of each face (or of one, where they're alike) and put it at 16 random places in the sheet, all within 3.9 Å of the defect's middle. The minima and tops given here were then relaxed in r²SCAN+rVV10, with every atom free and the cell fixed, the tops by a climbing elastic band. The atom was also dropped into the widest channel in r²SCAN+rVV10 itself. The path is the lowest over all those hops, which may be joined through copies by symmetry. Hops that looked far lower than the highest weren't climbed. No path was tried on which the atom stays behind in place of one of the sheet's, so a lower route may exist.", "lab_check": "The barriers are unchecked, as we found no measured one for a metal's passage through a known opening. Against related measurements, mostly on supported sheets or bulk crystals, r²SCAN+rVV10 missed two of our marks. Taking a top under the free atom's energy plus 0.3 eV as passable, it gave 4 of 5 reported outcomes (3 of them inferred with DFT's help), but not the only one that was blocked, Au at bilayer silica. For K on graphene it gave a binding 46% (0.46 eV) stronger, and a height just over 7% lower, than those on graphite, against marks of 25% and 7%. It met our marks on 6 bond lengths in graphene's holes (1.2% off on average; 4 are EXAFS fits of N-doped carbon powders) and on adatoms' sites and magnetism (5 of 6 right, but not Co's site).", "known_errors": "The search can miss a lower path or minimum. A second one, with other random starts and twice the effort, moved 5 of 58 random cases' barriers by over 0.1 eV: one down by 0.4 eV (53%), and four up by 8 to 14%. Another learned potential led DFT to a barrier over 0.1 eV lower in 2 of 27 (by 4 to 5%), and to such a deeper minimum in 1 of 28 (by 7% of its binding). Cells about twice as large moved 10 barriers by 0.05 eV on average (1.5% of their mean, but 45% of the smallest), and their binding energies by up to 7%, though the cases that depend most on the k-mesh weren't among them. In 4 cases VASP, on the same structures, differed by up to 0.02 eV in the barrier (at most 8%) and up to 0.13 eV in the binding energy (29% of that one).", "definitions": "A minimum counts if the guest has pulled none of the sheet's atoms from its place and lies within 4.7 Å of the defect's axis, or else only where no other was found. A landing is the lowest such one that an atom dropped from that side relaxed into, which can lie within the sheet, or at which the proposed paths stopped at over 2.2 Å from the middle on that side, if the way from there has the same top. A barrier is the path's top over that landing, so it leaves out the energy to get away again afterwards. The binding energy is the free atom's and the empty sheet's, less that of the deepest minimum that counts, which needn't lie on the path. A height is over the sheet's middle plane, as that lies about the atom. The solid metal is fcc Pt.", "empty_sheet": {"cell": "Mo26Se48", "unstrained_lattice_constant_A": 3.304, "faces_are_alike": true, "widest_straight_channel_radius_to_the_nuclei_A": 3.23, "cell_moment_muB": {"r²SCAN+rVV10": 4.0, "HSE06+rVV10": 4.0, "rev-vdW-DF2": 0.01, "RPBE": 4.0}, "highest_filled_and_lowest_empty_level_from_the_upper_vacuum_eV": {"r²SCAN+rVV10": [-5.34, -5.01], "HSE06+rVV10": [-5.64, -4.82]}, "about": "This is the lowest form that was found from starts near the plain cut. One whose atoms have hopped to other sites could be lower.", "largest_move_as_the_opening_relaxed_A": 0.41}, "free_atom_moment_muB": {"r²SCAN+rVV10": 2.0, "HSE06+rVV10": 2.0, "rev-vdW-DF2": 2.0, "RPBE": 2.0}, "outcome": "From above the atom relaxes as far as it does from below, so no barrier was found on the way in. What holds it back is the depth of its minimum. In r²SCAN+rVV10 the opening holds the atom 4.2 eV more tightly than the perfect sheet does, so getting away costs more than passing.", "energies": {"barrier_from_above_eV": {"r²SCAN+rVV10": 0.0}, "binding_energy_eV": {"r²SCAN+rVV10": 7.22, "HSE06+rVV10": 6.48, "rev-vdW-DF2": 7.23, "RPBE": 6.3}, "deepest_minimum_over_the_solid_metal_eV": {"r²SCAN+rVV10": -1.11}, "deepest_minimum_over_an_adatom_on_the_perfect_sheet_eV": {"r²SCAN+rVV10": -4.24, "HSE06+rVV10": -3.64, "rev-vdW-DF2": -4.28, "RPBE": -4.26}}, "agreement": {"binding_energy": "The 4 functionals span 0.93 eV (13% of r²SCAN+rVV10's value), and agree on the sign."}, "landing_from_above": {"height_A": 0.0, "nearest_neighbours_A": {"Mo": [2.53, 2.53]}, "guest_hirshfeld_moment_muB": 0.0, "guest_bader_charge_e": -0.8, "largest_move_of_a_sheet_atom_A": 0.41, "cell_moment_muB": {"r²SCAN+rVV10": 0.0, "HSE06+rVV10": 2.0, "rev-vdW-DF2": 0.0, "RPBE": 0.0}, "highest_filled_and_lowest_empty_level_from_the_upper_vacuum_eV": {"r²SCAN+rVV10": [-5.4, -5.02], "HSE06+rVV10": [-5.66, -5.01]}}, "structures": {"about": "Cartesian positions in Å, from r²SCAN+rVV10, of the guest and of 24 of the sheet's atoms about its way.", "cell": [[14.866, 8.583, 0.0], [-14.866, 8.583, 0.0], [0.0, 0.0, 17.0]], "empty": ["Mo 3.23 -0.29 0.00", "Se 4.89 -0.98 1.68", "Se 4.89 -0.98 -1.68", "Se -2.96 1.71 1.56", "Se -2.96 1.71 -1.56", "Mo -1.33 2.95 0.00", "Se -1.60 4.72 1.68", "Se -1.60 4.72 -1.68", "Mo 1.36 2.97 0.00", "Se 2.98 1.72 1.58", "Se 2.98 1.72 -1.58", "Se 1.60 4.74 1.69", "Se 1.60 4.74 -1.69", "Mo -1.89 -2.66 0.00", "Se 0.00 -3.44 1.58", "Se 0.00 -3.44 -1.58", "Mo 1.86 -2.65 0.00", "Se 3.29 -3.75 1.69", "Se 3.29 -3.75 -1.68", "Se -3.30 -3.76 1.69", "Se -3.30 -3.76 -1.69", "Se -4.89 -0.98 1.68", "Se -4.89 -0.98 -1.68", "Mo -3.22 -0.32 0.00"], "landing_from_above": ["Pt -0.51 -0.29 0.00", "Mo 3.04 -0.26 0.00", "Se 4.80 -0.93 1.65", "Se 4.80 -0.94 -1.65", "Se -3.08 1.85 1.66", "Se -3.08 1.85 -1.66", "Mo -1.39 2.79 0.00", "Se -1.62 4.65 1.66", "Se -1.62 4.65 -1.66", "Mo 1.30 2.76 0.00", "Se 2.96 1.71 1.60", "Se 2.96 1.71 -1.60", "Se 1.59 4.62 1.65", "Se 1.59 4.62 -1.65", "Mo -1.48 -2.63 0.00", "Se 0.07 -3.59 1.66", "Se 0.07 -3.59 -1.66", "Mo 1.72 -2.60 0.00", "Se 3.22 -3.73 1.66", "Se 3.22 -3.73 -1.66", "Se -3.15 -3.69 1.62", "Se -3.15 -3.69 -1.62", "Se -4.77 -0.88 1.62", "Se -4.77 -0.88 -1.62", "Mo -3.02 0.04 0.00"]}, "run_times": ["relaxation with r²SCAN+rVV10 in our DFT code (3 atoms): 7 s on 8 vCPUs (AMD EPYC).", "starting structures, relaxed by the learned potential PET-MAD-S 1.6 (74 atoms): 54 s on 4 vCPUs (AMD EPYC).", "r²SCAN+rVV10 relaxations in our DFT code, with searches for lower electronic states, 22 runs (74 to 75 atoms): 1,106 to 4,814 s each on 16 vCPUs (AMD EPYC, Intel Xeon 6975P-C).", "a search for resting places and paths, by the learned potential PET-MAD-S 1.6 (75 atoms): 200 s on 8 vCPUs (AMD EPYC).", "single points in our DFT code, with searches for lower electronic states, by r²SCAN+rVV10, rev-vdW-DF2, RPBE, 3 runs (1 to 75 atoms): 229 to 10,720 s each on 16 vCPUs (AMD EPYC, Intel Xeon).", "HSE06+rVV10 single point in our DFT code, started from r²SCAN+rVV10's, with searches for lower electronic states (75 atoms): 8,396 s on 16 vCPUs (Intel Xeon).", "HSE06+rVV10 single point in our DFT code, started from r²SCAN+rVV10's, with searches for lower electronic states, 2 runs (1 to 74 atoms): 45 to 230 s each on one H200.", "r²SCAN+rVV10 relaxation of the solid metal in our DFT code (1 atoms): 10 s on 8 vCPUs (AMD EPYC)."]}